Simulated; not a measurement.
{"formula": "YSc(BO3)2", "space_group": "R-3", "property": "orbital make-up of the electronic states", "method": {"name": "r²SCAN, with Löwdin's projections of the states", "program": "our DFT code", "known_error": "In our tests on 61 crystals, our DFT code and VASP agreed within 0.05 eV on a centre and 1 point on a share nine times in ten, but another choice of orbitals often changes a share by 10 to 60% of itself, and typically moves a centre by 0.1 eV, or by 0.3 for an early metal's d and 0.7 for a metal's p."}, "notes": ["Our DFT code projects the states on free atoms' orbitals, made orthogonal by Löwdin's method, and our own script averages over energy, so counts and shares are approximate.", "A shell's centre is the mean energy of the middle 80% of its filled states, over all its element's atoms, and its marks are the means around their 10% and 90% points. Its count includes its share of the bonds, so a formally empty shell has one too.", "What a shell has below the lowest energy that is counted, as in the 2s bands of N, O and F, is left out, so its count can be short.", "Energies are from the valence-band top, and states are counted down to −12 eV. A shell may have gaps between its marks, so its centre is a mean and needn't be a level. Weight in a distant band can pull a mark far out, and the centre too.", "The shares of the highest filled and the lowest empty state are means over any states that are degenerate with them. Those within 0.3 eV can differ, since a flatter band nearby can outweigh that state.", "The rest of the states lies in shells that aren't named, such as most elements' outer s, or in no orbital, as between the atoms. Most metals' empty p shells aren't projected on, so their neighbours' counts and shares take in part of that weight.", "The d shells of Y and Sc are wide enough to take in part of the neighbours' states, so their weight in the filled states can be too high.", "The remaining notes are on the crystal's structure and ground state.", "The gap in r²SCAN is typically 20 to 30% too narrow, by our tests."], "values": {"filled_shells": {"Y 4d": {"electrons_per_atom": 1.0, "centre_eV": -3.01, "lower_mark_eV": -5.4, "upper_mark_eV": -1.0}, "Sc 3d": {"electrons_per_atom": 1.1, "centre_eV": -2.94, "lower_mark_eV": -5.4, "upper_mark_eV": -0.8}, "B 2p": {"electrons_per_atom": 1.0, "centre_eV": -4.25, "lower_mark_eV": -4.9, "upper_mark_eV": -2.9}, "O 2p": {"electrons_per_atom": 4.9, "centre_eV": -2.52, "lower_mark_eV": -5.3, "upper_mark_eV": -0.5}}, "shares_within_0.3_eV_of_the_valence_band_top_percent": {"O 2p": 95, "Sc 3d": 2, "Y 4d": 1, "B 2p": 1, "the rest": 2}, "shares_within_0.3_eV_of_the_conduction_band_bottom_percent": {"Sc 3d": 85, "Y 4d": 7, "O 2p": 4, "B 2p": 2, "the rest": 2}, "shares_of_the_highest_filled_state_percent": {"O 2p": 98, "the rest": 2}, "shares_of_the_lowest_empty_state_percent": {"Sc 3d": 80, "Y 4d": 14, "B 2p": 2, "O 2p": 2, "the rest": 2}}, "structure": {"cell": {"a": 4.869, "c": 15.94}, "sites": [["Y", "3a", 0, 0, 0], ["Sc", "3b", 0, 0, 0.5], ["B", "6c", 0, 0, 0.245], ["O", "18f", 0.0194, 0.292, 0.2463]], "relaxed_in": "r²SCAN", "starting_structure": "a calculated one from the Materials Project"}, "ground_state": {"method": "r²SCAN", "program": "our DFT code", "energy_above_hull_meV_per_atom": 11, "magnetic_order": "none"}, "run_times": {"this_property": ["Our DFT code, r²SCAN single point with density of states (10 atoms, 6×6×6 k-mesh, 14×14×14 k-mesh for the density of states): 13 s on 16 vCPUs (AMD EPYC)."]}}